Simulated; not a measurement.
{"formula": "Cs3AgSe", "space_group": "P2_1/m", "property": "band gap", "method": {"name": "HSE06, without phonons or spin–orbit coupling, but for the values that name the coupling", "program": "dft", "known_error": "In our tests on 80 compounds of Cu or Ag, HSE06 missed the measured gap by 0.35 eV on average, and was usually too narrow."}, "notes": ["The change that spin–orbit coupling makes to the gap is from HSE06 made self-consistent with it.", "Coordinates of k are in the reciprocal axes of the conventional cell."], "caution": "The crystal's structure or ground state is in some doubt; see the notes after the results.", "values": {"band_gap_eV": 0.16, "gap_type": "indirect", "valence_top_at": "Γ", "conduction_bottom_at": "zone-boundary point k = (0.5, 0, −0.5)", "least_direct_gap_eV": 0.31, "least_direct_gap_at": "zone-boundary point k = (0.5, 0, −0.5)", "band_gap_with_spin_orbit_eV": 0.16, "least_direct_gap_with_spin_orbit_eV": 0.3}, "structure": {"cell": {"a": 9.274, "b": 5.303, "c": 9.526, "beta": 115.32}, "sites": [["Cs", "2e", 0.0671, 0.25, 0.1911], ["Cs", "2e", 0.3307, 0.25, 0.9242], ["Cs", "2e", 0.6185, 0.25, 0.4205], ["Ag", "2e", 0.0331, 0.25, 0.5379], ["Se", "2e", 0.6702, 0.25, 0.8258]], "relaxed_in": "r²SCAN+rVV10", "starting_structure": "a calculated one from the Alexandria database"}, "ground_state": {"method": "r²SCAN+rVV10", "program": "dft", "energy_above_hull_meV_per_atom": 51, "band_gap_eV": 0.1, "magnetic_order": "none"}, "notes_on_the_results": {"notes": ["The remaining notes are on the crystal's structure and ground state.", "The crystal's relaxation moved far from the starting structure."]}, "run_times": {"this_property": ["HSE06 single point with band energies, 2 runs (10 atoms, 45 k-points): 30 s (bands at 8 k-points) and 32 s (bands at 7 k-points) on 32 vCPUs (Intel Xeon).", "HSE06 single point with band energies, 3 runs (10 atoms, 12 k-points): from 19 s (bands at 5 k-points) to 28 s (bands at 8 k-points) on 16 vCPUs (Intel Xeon), summing to 68 s.", "HSE06 single point (10 atoms, 45 k-points): 27 s on 32 vCPUs (Intel Xeon).", "HSE06 single point (10 atoms, 12 k-points): 14 s on 16 vCPUs (Intel Xeon).", "r²SCAN+SOC single point with band energies (10 atoms, 32 k-points, with a search for the band edges over many further k-points): 24 s on 16 vCPUs (Intel Xeon).", "HSE06+SOC single point with band energies, 3 runs (10 atoms, 12 k-points): from 1.8 min (bands at 5 k-points) to 2.0 min (bands at 1 k-point) on 32 vCPUs (Intel Xeon), summing to 5.5 min.", "r²SCAN single point, 2 runs (10 atoms): 14 s (24 k-points) and 31 s (96 k-points) on 4 vCPUs (Intel Xeon).", "r²SCAN single point with band energies (10 atoms, 54 k-points, bands at 114 k-points): 15 s on 16 vCPUs (Intel Xeon).", "r²SCAN single point with band energies, 2 runs (10 atoms, 54 k-points): 7 s (bands at 10 k-points) and 29 s (bands at 20 k-points) on 4 vCPUs.", "Together these used 4.4 vCPU-hours."]}}